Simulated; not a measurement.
{"material": "amorphous Al₅₄Na₂₅P₁₁Si₁₀ oxide", "nominal_atomic_percent": {"Al": 22.41, "Na": 10.37, "O": 58.51, "P": 4.56, "Si": 4.15}, "how_its_cells_were_made": "The learned potential PET-MAD-S 1.6 cooled 6 melts of about 102 atoms (starting temperature 3300 to 3700 K) at 73 to 82 K/ps, with its pressure corrected to DFT's, to 45% of their starting temperature, and then to 300 K in a few ps. VASP, in r²SCAN+rVV10 without spin, then relaxed each glass's atoms and volume at 0 K. Springs kept the hot anions from pairing. So fast a quench leaves more disorder than a real glass has, and the composition may really crystallise or unmix.", "cell": "Number 1 of 6. One cell's values scatter about the glass's.", "atoms_in_the_cell": {"Al": 23, "Na": 10, "O": 60, "P": 5, "Si": 4}, "structure": {"method": "A learned potential's quench, last relaxed in r²SCAN+rVV10 by our DFT code.", "cubic_cell_side_angstrom": 10.885, "positions_angstrom": {"Al": [[1.68, 10.44, 2.87], [6.83, 2.45, 3.0], [5.41, 2.74, 6.22], [2.33, 5.69, 10.6], [7.43, 8.63, 6.59], [2.58, 9.97, 5.17], [7.23, 8.75, 3.64], [2.68, 1.71, 6.8], [5.23, 1.58, 1.09], [5.05, 6.12, 1.4], [9.28, 7.28, 2.24], [3.39, 0.9, 9.45], [10.15, 5.16, 10.05], [0.03, 2.71, 5.59], [3.66, 1.8, 3.77], [9.65, 4.05, 2.04], [6.15, 5.69, 6.0], [9.25, 8.33, 9.03], [8.75, 0.45, 9.63], [7.78, 5.4, 3.33], [8.13, 3.28, 5.37], [7.23, 4.23, 0.33], [1.03, 7.06, 8.42]], "Na": [[0.94, 2.69, 9.07], [4.51, 9.26, 1.45], [3.22, 5.64, 6.5], [6.02, 0.07, 5.04], [1.31, 7.62, 3.79], [4.75, 4.07, 9.1], [10.52, 9.04, 5.99], [9.74, 0.33, 4.06], [8.96, 6.09, 6.91], [2.41, 5.02, 2.61]], "O": [[3.37, 2.23, 8.33], [7.85, 9.46, 5.07], [8.6, 0.38, 0.49], [9.22, 2.0, 8.94], [4.94, 6.38, 4.96], [3.16, 0.1, 3.74], [3.86, 1.39, 0.14], [4.09, 6.91, 2.63], [10.42, 4.45, 5.57], [5.5, 8.82, 3.71], [5.29, 4.38, 6.8], [7.18, 3.33, 9.56], [1.12, 2.43, 6.87], [3.21, 8.34, 4.86], [10.47, 6.93, 5.13], [10.27, 6.87, 9.33], [7.57, 8.19, 9.67], [7.93, 9.47, 2.14], [5.93, 7.58, 0.65], [6.9, 5.76, 10.21], [8.96, 8.55, 7.39], [6.55, 2.77, 1.13], [0.91, 4.67, 10.23], [4.73, 10.7, 8.95], [0.99, 8.84, 10.56], [0.93, 0.8, 1.96], [6.88, 7.01, 6.77], [0.87, 5.99, 7.02], [0.8, 2.04, 4.2], [0.9, 8.79, 8.03], [2.52, 6.57, 9.11], [1.62, 6.65, 1.04], [10.68, 8.25, 2.03], [6.12, 9.72, 7.12], [9.56, 5.62, 2.73], [2.71, 2.76, 2.69], [7.79, 3.27, 7.17], [7.87, 7.2, 3.35], [1.67, 5.52, 4.7], [6.18, 0.01, 1.05], [5.17, 1.73, 2.88], [9.33, 2.06, 5.41], [1.7, 0.23, 9.38], [3.93, 5.23, 0.37], [9.32, 4.45, 8.65], [5.81, 1.28, 7.18], [7.78, 0.92, 2.8], [7.53, 4.99, 5.06], [9.05, 4.36, 0.41], [0.31, 3.39, 1.94], [9.98, 10.05, 9.39], [7.21, 0.14, 8.93], [6.57, 2.54, 4.84], [2.24, 9.09, 1.92], [6.54, 5.22, 1.94], [3.84, 2.3, 5.47], [0.96, 9.85, 4.38], [2.79, 10.88, 6.57], [8.27, 3.54, 3.1], [8.49, 7.1, 0.69]], "P": [[8.35, 3.25, 8.58], [7.62, 10.87, 1.59], [7.2, 7.17, 10.75], [0.42, 5.74, 5.54], [5.94, 0.03, 8.06]], "Si": [[1.17, 2.26, 2.65], [4.44, 7.61, 4.07], [0.8, 9.81, 9.29], [1.16, 8.18, 1.13]]}}, "density": {"method": "The volume that VASP's r²SCAN+rVV10 gave after the learned potential's quench.", "known_error": "It was 4% from the measured density (root mean square) in 45 oxide glasses and dense films.", "g_per_cm3": 2.68}, "thermal_conductivity": {"method": "Calculated by the harmonic theory of Allen and Feldman, in r²SCAN+rVV10 without spin, by our plane-wave PAW DFT code. That relaxed the cell's atoms again at its volume, to 0.003 eV/Å, and found its force constants by perturbation theory, at 500 eV and Γ. They were interpolated to 4×4×4 wavevectors, with the long-ranged forces of the Born charges. A mode's diffusivity sums its couplings to the others by the heat flux, and we gave that sum's delta function a Gaussian's standard deviation of 1.3 meV, which is four spacings of the lower half of the modes. The modes have Bose–Einstein statistics, and the structure is frozen at every temperature. Anharmonicity, the long free paths of sound waves, any electrons' heat and a film's interfaces are left out.", "known_error": "It usually reads low, and it failed its check on films. For about 55 bulk oxide glasses at room temperature, it gave a median 0.8 of the measured value, and 0.65 to 1.1 for eight in ten. About a quarter of those were measured as diffusivities, which we multiplied by our own heat capacities. For 19 oxide and nitride films the median was 0.8 too, but that range was 0.5 to 1.6, and it predicted the changes between one laboratory's films no better than assuming none. In–Zn and In–Ga–Zn oxides read 0.45 to 0.75, and no oxide of Hf or Zr could be checked. Other temperatures are nearly unchecked, and the cold values can be much lower still, as Si₃N₄'s was at 100 K.", "at_300_k_w_per_m_k": 0.912, "along_x_y_and_z_at_300_k_w_per_m_k": [0.901, 0.954, 0.88], "by_temperature_w_per_m_k": {"100 K": 0.443, "150 K": 0.624, "200 K": 0.752, "250 K": 0.844, "300 K": 0.912, "400 K": 1.0, "500 K": 1.05, "600 K": 1.09}}, "dielectric_response": {"method": "Perturbation theory in r²SCAN+rVV10 by our DFT code, on a shifted 2×2×2 mesh, with the ions' part from the harmonic modes at Γ. One soft mode can dominate that part in a cell.", "known_error": "These weren't themselves checked against measurements. In 356 oxide cells both constants were a median 2% above those of a method in VASP, whose static constant erred by about 25% against measured oxides. That one was 1.6 to 1.8 times too high for five of nine films with much La or Zr, and only 0.4 to 0.6 of the four highest measured constants, those of Nb₂O₅, SrTa₂O₆, LaLuO₃ and a bismuth borate.", "electronic_dielectric_constant": 2.43, "static_dielectric_constant": 7.12, "mean_born_charges_e": {"Al": 2.61, "Na": 1.09, "O": -1.67, "P": 3.4, "Si": 3.04}}, "run_times": ["r²SCAN+rVV10 relaxation, perturbation theory with a field and Allen–Feldman sums in our DFT code (102 atoms): 383 s on 16 vCPUs (AMD EPYC)."]}